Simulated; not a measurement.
{"formula": "Y2Pt4AuGe3", "space_group": "P-4m2", "property": "relaxed structure and formation energy", "method": {"name": "r²SCAN", "program": "our DFT code", "known_error": "On alloys and other crystals with few anions or none in our tests, it missed measured formation enthalpies by 0.05 eV per atom and volumes by 1.5% on average. Its competing phases and elements may have used any of our builds. Put on one zero, their energies agreed within 0.13 meV per atom in nine of ten, but about one magnetic run in fifty ended in another state."}, "notes": ["A learned potential took the relaxation's first steps, and DFT finished it. No distortion of lower symmetry was looked for, except any that an order of spins or orbitals brings, so the crystal may be unstable against one.", "The values with spin–orbit coupling rest on a further run, with no atom moved. All the others leave it out. In our tests on six compounds, our DFT code and VASP differed by 0.01 eV per atom on average in the coupling's effect on the formation energy.", "The hull is built from a list of measured and predicted phases of these elements, in the same method. Most of those were relaxed by a learned potential and then loosely by DFT, which in a few left the potential's cell as it was.", "In our tests the cohesive energies of 22 transition metals missed by 0.4 eV per atom on average, and a compound carries its elements' errors in proportion.", "The states at the Fermi level are averaged over about 0.1 eV.", "A label such as Pt1 counts that element's sites, in the structure's order.", "The formation energy is relative to hcp Y (ferromagnetic in r²SCAN, unlike the real metal; the moments lower that metal by about 40 meV per Y atom), fcc Pt, fcc Au and diamond Ge.", "Our list of phases has no other structure of this formula, so none was compared."], "values": {"formation_energy_eV_per_atom": -0.853, "energy_above_hull_meV_per_atom": 68, "cohesive_energy_eV_per_atom": 5.46, "band_gap_eV": 0.0, "states_at_fermi_level_per_eV_per_atom": 0.56, "unenhanced_sommerfeld_coefficient_mJ_per_K2_per_mol_of_atoms": 1.33, "density_g_per_cm3": 12.25, "volume_Å3_per_atom": 18.62, "magnetic_order": "none", "formation_energy_with_spin_orbit_eV_per_atom": -0.837, "band_gap_with_spin_orbit_eV": 0.0, "states_at_fermi_level_with_spin_orbit_per_eV_per_atom": 0.51, "dimensions_of_bonding": 3, "is_polar": false, "nearest_neighbours_Å": {"Pt–Ge": 2.37, "Pt–Au": 2.74, "Y–Pt": 3.01}, "neighbours": {"Y": "8 Pt (4 at 3.01 and 4 at 3.52 Å), 6 Ge (4 at 3.17 and 2 at 3.49 Å) and 2 Au at 3.49 Å", "Pt1 and Pt2": "4 Ge at 2.52 Å, 4 Pt at 2.85 Å and 4 Y at 3.52 Å", "Pt3": "3 Ge (1 at 2.37 and 2 at 2.74 Å), 2 Au at 2.74 Å and 4 Y at 3.01 Å", "Au": "4 Pt at 2.74 Å, 4 Ge at 2.85 Å and 4 Y at 3.49 Å [distorted cuboctahedron]", "Ge1": "4 Pt at 2.74 Å, 4 Au at 2.85 Å and 4 Y at 3.49 Å [distorted cuboctahedron]", "Ge2": "5 Pt (1 at 2.37 and 4 at 2.52 Å) and 4 Y at 3.17 Å"}, "lowest_mixture_of_other_formulas": [{"formula": "YPt2Ge", "space_group": "Pnma", "share_of_atoms": 0.4, "formation_energy_eV_per_atom": -1.101, "structure_is_by_analogy": true}, {"formula": "YPt2Ge2", "space_group": "P2_1/c", "share_of_atoms": 0.375, "formation_energy_eV_per_atom": -0.951, "structure_is_by_analogy": true}, {"formula": "YAu4", "space_group": "I4/m", "share_of_atoms": 0.125, "formation_energy_eV_per_atom": -0.62, "structure_is_by_analogy": true}, {"formula": "PtGe", "space_group": "Pnma", "share_of_atoms": 0.1, "formation_energy_eV_per_atom": -0.471, "structure_is_from": "the Materials Project"}], "energy_above_that_mixture_meV_per_atom": 68}, "structure": {"cell": {"a": 4.029, "c": 11.47}, "sites": [["Y", "2g", 0, 0.5, 0.2518], ["Pt", "1a", 0, 0, 0], ["Pt", "1b", 0.5, 0.5, 0], ["Pt", "2g", 0, 0.5, 0.6625], ["Au", "1c", 0.5, 0.5, 0.5], ["Ge", "1d", 0, 0, 0.5], ["Ge", "2g", 0, 0.5, 0.8687]], "relaxed_in": "r²SCAN", "before_relaxation": {"source": "a calculated one from the Alexandria database", "space_group": "P-4m2", "cell": {"a": 4.059, "c": 11.577}, "sites": [["Y", "2g", 0, 0.5, 0.2512], ["Pt", "1a", 0, 0, 0], ["Pt", "1b", 0.5, 0.5, 0], ["Pt", "2g", 0, 0.5, 0.6623], ["Au", "1c", 0.5, 0.5, 0.5], ["Ge", "1d", 0, 0, 0.5], ["Ge", "2g", 0, 0.5, 0.8687]]}}, "notes_on_the_results": {"notes": ["No lower state came from starting with parallel or opposed spins. The first, coarse run had moments, which died in the relaxation."]}, "run_times": {"relaxation_and_ground_state": ["The learned potential PET-MAD, first guess at the structure, which DFT may not use (10 atoms): 14 s on 4 vCPUs (AMD EPYC).", "Our DFT code, r²SCAN single point, 10 runs (10 atoms): from 12 s (243 k-points, light settings) to 32 s (243 k-points, spin-polarised, light settings) on 4 vCPUs (Intel Xeon), summing to 3.8 min.", "Our DFT code, r²SCAN single point, 3 runs (20 atoms, spin-polarised, light settings): from 20 s (108 k-points) to 50 s (128 k-points) on 16 vCPUs, summing to 92 s.", "Our DFT code, r²SCAN relaxation, 2 runs (10 atoms, 196 k-points, spin-polarised, 8 steps): 18 to 48 s each on 16 vCPUs.", "Our DFT code, r²SCAN single point with band energies (10 atoms, 256 k-points, bands at 115 k-points): 30 s on 16 vCPUs (Intel Xeon).", "Our DFT code, r²SCAN single point with density of states (10 atoms, 147 k-points, 1,176-point k-mesh for the density of states): 35 s on 4 vCPUs (Intel Xeon).", "Our DFT code, r²SCAN+SOC single point with density of states (10 atoms, 147 k-points, 1,176-point k-mesh for the density of states): 40 s on 16 vCPUs (AMD EPYC).", "Together these used 79 vCPU-minutes."]}}